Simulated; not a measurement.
{"fragment": "Rh(CH2CHCH2)2", "formula": "RhC6H10", "covered_by": "I*, 6 in the cell, or 3.8 a nm²", "face": "Rh(111)", "about": "Part of a network of reactions for the thermal atomic layer deposition of Rh on itself. The slab was cut from the crystal at rev-vdW-DF2's lattice (a = 3.811 Å), and is 6.6 Å thick, with its lowest 50% of atoms held. In rev-vdW-DF2's tests of this slab with Cl, CO and an adatom, a finer k-mesh than the energies' moved an energy of adsorption by up to 0.01 eV (0.6%), a wider cell (where the site was the same) by 0.04 eV (2.1%), and more held layers by 0.06 eV (3.0%), where the percentages are of those energies' mean size. The clean slab has no moment in rev-vdW-DF2, but r²SCAN+rVV10 has a magnetic state that is 3 meV an atom lower, which isn't used.", "method": "Plane-wave PAW DFT in our DFT code. rev-vdW-DF2 made the structures and vibrations, from starts that learned potentials proposed, and r²SCAN+rVV10, optB88-vdW and RPBE are single points on those structures. optB88-vdW is close kin to rev-vdW-DF2, so their agreement shows little. RPBE has no dispersion, so it binds large fragments too weakly, to the slab and to each other. A star marks what is adsorbed. Energies are electronic, with no zero-point energy unless they say so. PET-MAD ran with D3 dispersion. The slab is Rh100, with its lowest 50 atoms held, in a cell of 1.57 nm² by 25 Å, with a dipole correction. Its k-mesh is 2×2 shifted for structures and 3×3 for energies, which are extrapolated from a Gaussian smearing of 0.2 eV. Each energy had a search for lower electronic states. rev-vdW-DF2's also tested for a magnet, and the other methods have spin only where it found one. In a bond or a structure the slab's atoms are marked (s) and the layer's (l), and z is from the slab's highest atom under the layer alone. Atoms count as bonded within 1.22 times the sum of their covalent radii plus 0.1 Å, and hollows of different stacking aren't told apart. Wavenumbers are with the slab held still, so by the reduced mass the stretch of a bond to one of its atoms is too low, by up to about half where that atom is much the lighter. The layer is held still too, so the stretch of a heavy atom's bond to one of its light atoms can be several times too low. The layer's copies are spectators, and whatever the equation names is added to them. Every structure has that same count, which stay whole on the slab but are arranged anew, and its energy is taken against the layer alone, as its own search arranged it, which needn't be the lowest way. What is added can squeeze the spectators into the rest of a small cell, which can cost more than on a wide face at this coverage. Only a metal atom that is added, bare or in a complex, may bond to spectators, and not if one of its ligands is their like. Any other bond to one counts as another species, and so as another step. Whether such a layer would form, or last at a process's temperature, isn't tested here.", "the_layer_alone_in_rev-vdW-DF2": {"copies_by_their_bonds": {"I to 3 Rh": 6}}, "known_errors": ["Against 9 binding energies of H, O and small molecules on Ru, Rh and Ir, derived from measurements, the mean absolute error was 0.33 eV (29% of the mean size) in rev-vdW-DF2, 0.49 (43%) in r²SCAN+rVV10, 0.33 (29%) in optB88-vdW and 0.29 (25%) in RPBE. In rev-vdW-DF2, all of them were too strong. RPBE's error is mostly that of NH₃ and two alkanes, which it binds too weakly or not at all. In rev-vdW-DF2, 7 differences between them of over 0.2 eV (0.61 on average) were 25% off, and 100% had the right sign. So rev-vdW-DF2 missed our pass mark (0.2 eV and 25%, with differences under 50% off and 85% right in sign). Trends between faces are barely tested. No measured case had a halogen, a precursor or a large ligand, or was on Mo or a compound.", "In all 26 whole reactions that were checked against tabulated enthalpies (of metal halides, carbonyls and RuO₄), all four methods put the way from the gaseous precursor to the film too far uphill, by a mean 1.6 to 1.9 eV a molecule (47% to 57% of the mean size). Their spread doesn't show this error, and how it's shared among the steps is unknown.", "That check is of clean faces. Among spectators only two values were checked, water's binding among O on Ru and CO's barrier to burning among O on Rh (with 0.44 of a layer, against the measured 0.5), and the mean absolute error was 0.18 eV (20% of the mean size) in rev-vdW-DF2, 0.33 (37%) in r²SCAN+rVV10, 0.18 (21%) in optB88-vdW and 0.27 (30%) in RPBE. These are too few for a pass.", "A lower arrangement may exist. A fragment that is no step's reactant has seldom had such a start.", "Of 161 random states and tops on covered faces, a search twice as long from another seed found one lower by over 0.1 eV for 29 (18%), by 1.12 eV at most, and only a higher one for 25. It found one for 1 of the 2 that had none.", "In 14 random cases with no spin in the narrower cells, VASP's r²SCAN+rVV10 gave the saddles' heights over their two ends within 0.008 eV of this program's on average (1.0% of their mean size), and 0.04 eV at worst."], "search": "The learned potential PET-MAD relaxed 73 starts, and then 32 changes to the lowest. Some were set aside, as it broke up (1 start). Another learned potential relaxed the lowest again. DFT relaxed 4 of the proposed structures.", "reaction": "Rh(solid) + 6 CH4(g) → Rh(CH2CHCH2)2* + 7 H2(g)", "its_energy_eV": {"covered": {"rev-vdW-DF2": 5.57, "r²SCAN+rVV10": 5.96, "optB88-vdW": 5.44, "RPBE": 8.18, "range": "2.74 eV, 44% of their mean size (0.52 eV without RPBE)", "signs": "agree"}, "clean": {"rev-vdW-DF2": 4.95, "r²SCAN+rVV10": 5.27, "optB88-vdW": 4.87, "RPBE": 7.11}}, "rise_from_the_clean_face_eV": {"rev-vdW-DF2": 0.61, "r²SCAN+rVV10": 0.69, "optB88-vdW": 0.58, "RPBE": 1.07, "range": "0.49 eV, 66% of their mean size (0.11 eV without RPBE)", "signs": "agree"}, "in_rev-vdW-DF2": {"bonded": "Rh to 4 Rh; C to 1 Rh (×3); Rh to a spectator's I", "bonded_on_the_clean_face": "Rh to 3 Rh; C to 1 Rh (×3)", "bonds_to_the_slab_Å": {"Rh1–Rh(s)": [2.56, 2.57, 2.85, 3.14], "C7–Rh(s)": [2.15], "C10–Rh(s)": [2.11], "C13–Rh(s)": [2.19]}, "own_bonds_Å": {"Rh1–C2": 2.17, "Rh1–C5": 2.17, "C2–C5": 1.41, "C5–C7": 1.47, "C10–C13": 1.47, "Rh1–C15": 2.07, "C13–C15": 1.47}, "bader_charge_e": -0.13, "bader_charges_e": {"Rh1": 0.26, "C2": -0.1, "C5": -0.07, "C7": -0.11, "C10": -0.11, "C13": -0.07, "C15": -0.08}, "work_function_eV": {"the_layer_alone": 4.5, "with_it": 4.33}, "wavenumbers_cm-1": "66 80 91 99 132 152 171 182 220 317 333 371 380 451 467 484 552 606 649 663 751 882 888 915 920 934 936 973 983 1004 1013 1118 1161 1165 1211 1302 1350 1374 1394 1400 1468 2876 2917 2922 2945 2988 2995 2995 3018 3051 3104", "to_the_nearest_spectators_Å": ["Rh1–I(l) 2.88", "H11–I(l) 2.86", "H6–I(l) 2.86"], "structure_Å": "Rh1 0.00 0.00 2.11; C2 1.02 -0.21 4.01; H3 0.78 0.61 4.68; H4 0.85 -1.21 4.42; C5 1.98 -0.02 3.00; H6 2.40 0.99 2.87; C7 2.67 -1.11 2.30; H8 2.41 -2.11 2.68; H9 3.77 -0.97 2.28; C10 -2.74 3.03 2.09; H11 -3.72 3.29 2.51; H12 -1.96 3.73 2.43; C13 -2.38 1.61 2.27; H14 -3.25 0.95 2.38; C15 -1.27 1.26 3.16; H16 -1.58 0.66 4.03; H17 -0.67 2.13 3.48; Rh(s) -0.53 -1.21 -0.10; Rh(s) -1.82 1.12 0.21; Rh(s) 2.20 -1.17 0.21; Rh(s) 0.85 1.15 -0.02; Rh(s) -3.15 3.42 0.06; I(l) -0.63 -2.81 2.25; I(l) -5.92 5.08 2.17; I(l) 5.02 1.91 2.19"}, "notes": ["Some of the clean face's values are from a cell of another width."], "run_times": ["a search for a fragment's layers with the learned potential PET-MAD (120 atoms): 3,803 s on 16 vCPUs (Intel Xeon).", "anneals by molecular dynamics, and relaxations with a learned potential, and not DFT (106 atoms): 97 s on one shared H100.", "relaxations with a learned potential, and not DFT, 2 runs (106 to 123 atoms): 1 to 3 s each on one shared H100.", "rev-vdW-DF2 relaxation of a slab in our DFT code, 8 runs (106 to 123 atoms): 119 to 892 s each on 16 vCPUs (AMD EPYC, Intel Xeon).", "rev-vdW-DF2 single point on a slab in our DFT code, with a search for lower electronic states, 5 runs (106 to 123 atoms): 78 to 2,473 s each on 16 vCPUs (AMD EPYC, Intel Xeon).", "a search for a fragment's poses with the learned potential PET-MAD (117 atoms): 881 s on 16 vCPUs (Intel Xeon).", "a search for a fragment's poses among spectators with the learned potential PET-MAD (123 atoms): 515 s on 16 vCPUs (AMD EPYC).", "r²SCAN+rVV10 single point on a slab in our DFT code, with a search for lower electronic states, 2 runs (106 to 123 atoms): 372 to 859 s each on 16 vCPUs (AMD EPYC, Intel Xeon).", "optB88-vdW single point on a slab in our DFT code, with a search for lower electronic states, 2 runs (106 to 123 atoms): 111 to 300 s each on 16 vCPUs (AMD EPYC, Intel Xeon).", "RPBE single point on a slab in our DFT code, with a search for lower electronic states, 2 runs (106 to 123 atoms): 88 to 407 s each on 16 vCPUs (AMD EPYC, Intel Xeon).", "rev-vdW-DF2 force constants of an adsorbate by finite differences in our DFT code, 3 runs (123 atoms): 1,617 to 2,257 s each on 16 vCPUs (AMD EPYC, Intel Xeon)."]}